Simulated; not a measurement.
{"formula": "AgCuInGaTe4", "space_group": "I-4", "property": "point defect", "of": {"defect": "Si on Ga's site"}, "method": {"name": "r²SCAN+rVV10 supercell at one k-point, searched from several starting structures in PBEsol, corrected for its size, and set against HSE06's band edges", "program": "VASP 6.6.1, with our DFT code for the band edges and the permittivity, and pydefect 0.10.1 for the correction", "known_error": "Twenty donors' levels were 0.15 eV from measured ones on average, but the seven deeper than 0.1 eV were 0.4 off and the worst 1.4; formation energies were 0.5 eV off for Schottky and Frenkel pairs, nearly all in halides, and a like calculation of neutral oxygen vacancies was 0.8 eV off."}, "notes": ["Charges from +1 to −1 were calculated, in a supercell of 48 atoms whose images lie 11.6 Å apart. There, at one mean-value k-point, away from Γ, VASP relaxed eleven defect structures with PBEsol, and then, with r²SCAN+rVV10, the best at each charge that the defect held. A relaxation stops, often at its first step in the second functional, once it is predicted to gain under 4 meV more in the first or 8 meV in the second, and that gain is counted. One that runs out of steps may have up to 50 meV left. The size correction (after Kumagai and Oba) uses a static permittivity of 12.8 to 13.4 by axis.", "Only the nearest neighbours are listed, so longer bonds may be left out.", "The remaining notes are on the crystal's structure and ground state.", "r²SCAN+rVV10 puts Cu's and Ag's filled d levels too high, so such a compound's gap is typically 0.6 to 1.1 eV too narrow, and can close.", "With spin–orbit coupling a gap in r²SCAN+rVV10 is usually too narrow, so it needn't be nearer the real one than the gap without."], "structure": {"cell": {"a": 6.256, "c": 12.25}, "sites": [["Ag", "2a", 0, 0, 0], ["Cu", "2c", 0, 0.5, 0.25], ["In", "2d", 0, 0.5, 0.75], ["Ga", "2b", 0, 0, 0.5], ["Te", "8g", 0.2241, 0.2581, 0.3744]], "relaxed_in": "r²SCAN+rVV10", "starting_structure": "a calculated one from the Materials Project"}, "values": {"host_band_gap_eV": 1.1, "stable_charges": [1, 0], "transition_levels": [{"charges": "+1/0", "above_valence_band_eV": 1.1, "below_conduction_band_eV": 0.01, "kind": "shallow donor"}], "formation_energy_with_fermi_level_at_valence_band_top_eV": {"+1": 0.04, "0": 1.14, "-1": 2.28}, "formation_energy_with_fermi_level_in_mid_gap_eV": 0.59, "growth_for_these_energies": {"favours_the_defect": "most", "chemical_potentials_from_elements_at_0_K_eV": {"Si": -0.1, "Ga": -0.91}, "in_equilibrium_with": ["the phases into which the crystal would decompose, in its place", "solid AgInTe₂ from the Materials Project", "solid CuGaTe₂ from the Materials Project", "solid Ag₂Te from the Materials Project", "solid Cu₄Si from our own calculations", "solid Cu₃SiTe₄ from Alexandria", "solid InSiTe₃ from the Materials Project"]}}, "ground_state": {"method": "r²SCAN+rVV10", "program": "our DFT code", "energy_above_hull_meV_per_atom": 5, "magnetic_order": "none"}, "notes_on_the_results": {"notes": ["Aligned by the mean electrostatic potential, HSE06's valence-band top lies 0.35 eV below r²SCAN+rVV10's, and its conduction-band bottom 0.18 eV above r²SCAN+rVV10's, whose gap is 0.57 eV with the supercell's settings. These values leave out spin–orbit coupling, which narrows the ground state's gap by 0.18 eV. Unless it is said below, a deep level stays put while those edges move, so its depth changes by that edge's shift.", "The level (+1/0) is shallow: no deeper state of its electron was found by a search that began in PBEsol, and a hydrogen-like model with a calculated band mass of 0.094 free-electron masses binds it by under 0.01 eV. No negative state was found to be stable in the gap (though the crossing (+1/−1) lies only 0.01 eV inside the conduction band).", "At a charge of +1, it has 4 Te at 2.56 Å, where Ga had 4 Te at 2.63 Å.", "At a charge of −1 it or the atoms near it can rearrange, but the best such structure that was found misses being stable by 0.04 eV where it comes nearest: it has 1 Cu at 2.63 Å, 3 Te at 2.64 to 2.73 Å, 1 Ag at 3.07 Å and 1 In at 3.22 Å, where Ga had 4 Te at 2.63 Å (of which 1 Te is now 4.31 Å away), and lies 1.9 Å off the site.", "These energies put the crystal 5 meV per atom above its competing phases of other formulas, which is within the functional's error, so it is taken as level with them, which narrows the chemical potentials' range or fixes them."]}, "run_times": {"this_property": ["Our DFT code, r²SCAN single point, 2 runs (8 atoms): 13 s (36 k-points) and 27 s (144 k-points) on 4 vCPUs (Intel Xeon Platinum 8488C).", "Our DFT code, r²SCAN single point with band energies, 3 runs (8 atoms): from 14 s (5×5×5 k-mesh, bands at 3 k-points) to 46 s (75 k-points, bands at 4 k-points) on 4 vCPUs, summing to 1.7 min.", "Our DFT code, HSE06 single point with band energies (8 atoms, 75 k-points, bands at 1 k-point): 69 s on 16 vCPUs (Intel Xeon).", "Our DFT code, r²SCAN DFPT Γ-point phonons, permittivity and Born charges with their ground state (8 atoms, 144 k-points, further k-points of its own for the field's response): 2.8 min on 16 vCPUs (Intel Xeon).", "pydefect, finite-size charge corrections, 10 runs: 3 to 4 s each on 4 vCPUs (AMD EPYC), summing to 35 s.", "Its runs, timed or not, include those on the perfect crystal, and any on an element, but not those behind its hull of competing phases."]}}